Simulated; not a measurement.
{"material": "amorphous SiO₂/largely crystalline HfO₂ with an oxide layer of 75% Ti and 25% Ge", "family": "dipole layers between amorphous silica and largely crystalline hafnia", "design": {"dopant": "Ti", "codopant": "Ge", "share": 25}, "added_cations_1e14_per_cm2": {"Ge": 1.81, "Ti": 5.44}, "method": "Learned potentials made this structure. NEP89 quenched the two films, and PET-MAD relaxed them, and then, with every mass set to 25 u, melted the middle of the stack at 5000 K, held it at 3200 K for 4.5 ps, cooled it to 1400 K in 9 ps and then to 100 K, and relaxed it. r²SCAN at 500 eV (PAW, Γ point, dipole correction) then relaxed it for up to 12 steps, towards 0.12 eV/Å. Atoms tagged 0 stayed where the potentials put them, and those tagged 2 moved as one body. The undoped stacks' and crystalline oxides' values were calculated beforehand in the DFT code, with the same PAW files. A threshold shift is the vacuum step of a blank, which is the same stack with a layer of HfO₂, less this stack's.", "check_against_measurements": "This method missed its check: for six elements, differences between mean shifts were 0.32 V off, where 0.25 was allowed and predicting no change gives 0.44. That supports a large change's direction, and not its size. The other quantities are unchecked. No measured shift was compared for Ge. Measured with Ti alone, in other stacks: about +0.25 V for 1 nm of its oxide (Maeng et al., Applied Physics Letters 96, 082905, 2010).", "limits": "There is no silicon channel, gate metal or fixed charge, and the layer was put at the interface by hand. The potentials have no explicit long-range electrostatics. PET-MAD's energies favour large dipoles more than r²SCAN's do, so it probably exaggerates differences between layers. The slab's free faces can set its gap. The melt's height is fixed by an assumed volume for each oxide, which the added thickness mostly repeats.", "note": "This is one small glass. Its step scatters from glass to glass by 0.6 to 1.2 V, depending on the layer, so only the mean of many is a prediction. A state's shares are as the DFT code divides it among the atoms, and another division would give other shares.", "zero_of_the_shifts": "The blank only adds HfO₂ to HfO₂, which should shift nothing, yet its vacuum step lies 0.26 ± 0.05 V from that of the stack with no layer, for an unknown cause. So the zero of these shifts is unsure by about that much, and those from the blank were mostly more negative than the measured ones. This layer's mean shift is negative from the blank and positive from the stack with no layer, so the calculation doesn't show which way it moves a threshold.", "threshold_shift_of_all_cells_V": {"mean": -0.078, "standard_error": 0.054, "cells": 124, "mean_from_the_stack_with_no_layer": 0.187}, "r2SCAN": {"vacuum_step_hafnia_less_silica_eV": -0.537, "slab_gap_eV": 2.772, "highest_filled_state_shares": {"O": 0.95, "Si": 0.0, "Hf": 0.05, "Ti": 0.0, "Ge": 0.0}, "lowest_empty_state_shares": {"O": 0.2, "Si": 0.0, "Hf": 0.04, "Ti": 0.76, "Ge": 0.0}, "threshold_shift_V": -0.925, "largest_force_left_eV_per_angstrom": 0.105, "dopants": {"Ge": {"effective_coordination_number": 4.4, "oxygen_bond_angstrom": 1.788, "share_of_its_oxygens_on_Si": 0.33, "share_of_its_oxygens_on_Hf": 0.56}, "Ti": {"effective_coordination_number": 4.22, "oxygen_bond_angstrom": 1.857, "share_of_its_oxygens_on_Si": 0.32, "share_of_its_oxygens_on_Hf": 0.55}}, "Si_O_Si_bridges": 42, "oxygens_on_one_Si": 12, "O_O_bonds": 0}, "structure_from_the_learned_potentials": {"cell_angstrom": [10.5, 10.5, 29.0], "elements": "O Si O O O O O O O O O O O Si Si Si O O Si Si O O O O Si Si O Si Si O Si O Si O O O O Si O Si Si O O O Si O O O O O Si O O O O O O O Si O Si O Si O O Si Si Si Si O O O Hf O O Hf Hf O O O O O O O O O O O O Hf O O O Hf O Hf O O O O O O Hf O Hf O O Hf Hf Hf O O Hf O O O Hf Hf O O O O Hf O Hf Hf O Hf O Hf O Hf O O Hf Hf O O O Hf O O O Hf Ti O O O Ti Ti O O O O O O Ti O O Ti O Ge O Ge Ti O O O", "tags": "011001110001000011001101111100011001001110000010100101100001111000110011111211222221112122211112112122211122112122221122112121221122211222111212111111111111111111111111", "positions_angstrom": [[9.02, 7.674, 6.121], [0.555, 5.974, 16.59], [0.069, 0.885, 13.956], [6.569, 7.898, 8.731], [5.704, 0.952, 7.773], [3.411, 7.129, 10.714], [9.19, 8.759, 10.548], [2.689, 1.598, 9.882], [7.184, 9.766, 6.183], [5.627, 4.313, 5.555], [6.888, 3.154, 7.44], [1.142, 3.015, 11.558], [9.786, 10.264, 6.081], [10.114, 6.482, 6.459], [3.222, 9.884, 6.401], [6.782, 3.162, 5.812], [5.571, 3.52, 18.133], [6.938, 9.137, 12.735], [4.653, 4.762, 6.821], [9.652, 3.538, 6.096], [5.783, 6.217, 10.526], [0.803, 7.382, 10.67], [3.261, 10.345, 7.953], [5.716, 2.61, 9.829], [4.651, 6.65, 11.605], [2.07, 6.666, 9.963], [1.412, 9.805, 10.044], [0.309, 8.913, 10.855], [9.175, 4.836, 8.718], [6.327, 1.685, 5.321], [5.993, 0.391, 6.249], [7.027, 10.027, 10.265], [1.262, 10.47, 13.392], [0.166, 2.249, 5.954], [3.303, 5.57, 6.396], [8.689, 2.749, 14.5], [5.41, 5.811, 7.787], [2.508, 6.942, 6.813], [3.744, 8.32, 15.575], [5.403, 2.447, 11.409], [7.854, 8.884, 9.492], [2.224, 7.022, 8.406], [3.272, 8.268, 6.321], [9.987, 6.098, 8.051], [8.67, 9.215, 6.612], [1.891, 0.118, 5.78], [8.317, 0.824, 12.339], [4.352, 3.371, 7.657], [5.733, 0.956, 11.932], [10.084, 5.055, 5.649], [0.534, 0.724, 6.483], [9.797, 4.414, 10.157], [1.067, 7.062, 6.102], [2.218, 0.817, 12.398], [6.326, 3.554, 12.134], [8.748, 9.251, 8.233], [8.274, 3.358, 5.24], [9.363, 3.619, 7.679], [5.638, 2.512, 8.246], [3.857, 2.778, 11.773], [7.023, 10.471, 11.841], [4.433, 5.37, 12.647], [0.581, 4.481, 11.153], [4.597, 10.316, 5.681], [0.81, 0.624, 8.113], [6.348, 6.304, 8.987], [2.447, 2.074, 11.429], [5.85, 4.658, 13.2], [2.168, 0.381, 9.003], [7.698, 5.417, 8.982], [2.161, 7.108, 13.475], [1.809, 5.104, 10.266], [7.652, 6.645, 17.271], [0.192, 8.781, 20.126], [7.225, 8.818, 20.167], [1.974, 0.773, 23.328], [1.845, 9.774, 19.448], [9.624, 5.816, 17.403], [3.723, 7.172, 23.759], [3.723, 9.979, 23.7], [7.222, 9.981, 23.708], [7.225, 1.922, 23.758], [3.724, 4.73, 23.705], [9.098, 7.533, 13.355], [7.125, 3.567, 20.157], [3.666, 3.517, 16.633], [8.964, 4.776, 21.752], [0.242, 5.302, 12.528], [8.973, 7.498, 21.944], [8.973, 0.776, 23.33], [5.472, 10.024, 21.746], [2.119, 1.247, 19.349], [0.28, 5.982, 19.84], [5.523, 9.67, 19.546], [7.305, 2.107, 16.692], [1.974, 6.024, 23.332], [4.068, 5.918, 15.66], [5.429, 8.503, 17.868], [8.963, 10.025, 21.746], [0.172, 10.447, 18.32], [7.222, 4.732, 23.713], [5.473, 4.776, 21.751], [5.475, 0.775, 23.331], [7.417, 4.815, 16.23], [5.561, 4.987, 19.543], [3.688, 8.954, 20.078], [3.724, 1.92, 23.758], [0.225, 3.361, 22.232], [0.087, 1.946, 18.664], [1.984, 5.08, 19.585], [1.971, 4.772, 21.749], [6.968, 7.79, 15.512], [3.726, 8.61, 22.229], [1.975, 2.246, 21.94], [5.474, 7.497, 21.946], [1.971, 10.021, 21.745], [3.844, 7.237, 17.408], [9.174, 4.88, 19.65], [0.222, 9.98, 23.697], [0.225, 7.172, 23.758], [5.574, 5.978, 17.572], [1.716, 3.506, 18.157], [0.224, 8.609, 22.228], [0.183, 3.42, 20.149], [7.224, 3.366, 22.235], [8.977, 9.623, 19.299], [7.225, 7.174, 23.76], [3.725, 3.361, 22.232], [8.845, 1.185, 19.489], [7.135, 2.066, 18.689], [0.226, 1.921, 23.757], [8.972, 6.026, 23.335], [5.476, 2.248, 21.946], [7.077, 0.02, 18.252], [6.746, 9.722, 16.419], [5.475, 6.025, 23.336], [8.974, 2.249, 21.944], [0.223, 4.73, 23.703], [8.019, 10.466, 15.081], [3.67, 2.324, 18.421], [3.742, 6.13, 19.308], [1.974, 7.495, 21.942], [3.713, 3.646, 20.012], [7.223, 8.615, 22.232], [5.208, 4.475, 16.288], [1.819, 6.341, 17.578], [2.15, 10.008, 14.646], [10.494, 2.309, 16.624], [1.676, 3.02, 16.349], [0.311, 6.858, 13.501], [8.888, 3.383, 18.235], [5.127, 1.162, 19.187], [0.588, 9.235, 12.473], [2.746, 9.203, 17.626], [2.641, 1.289, 16.677], [5.504, 3.93, 14.587], [8.519, 3.309, 16.24], [4.857, 7.74, 12.815], [6.89, 5.887, 13.318], [3.746, 7.116, 14.214], [4.958, 0.025, 16.024], [3.21, 10.126, 16.091], [1.004, 4.604, 15.777], [8.834, 1.079, 14.009], [7.358, 7.633, 13.671], [0.25, 6.947, 15.328], [7.46, 5.974, 19.218], [8.401, 8.468, 17.657]]}, "structure_after_r2SCAN": {"cell_angstrom": [10.5, 10.5, 29.0], "elements": "O Si O O O O O O O O O O O Si Si Si O O Si Si O O O O Si Si O Si Si O Si O Si O O O O Si O Si Si O O O Si O O O O O Si O O O O O O O Si O Si O Si O O Si Si Si Si O O O Hf O O Hf Hf O O O O O O O O O O O O Hf O O O Hf O Hf O O O O O O Hf O Hf O O Hf Hf Hf O O Hf O O O Hf Hf O O O O Hf O Hf Hf O Hf O Hf O Hf O O Hf Hf O O O Hf O O O Hf Ti O O O Ti Ti O O O O O O Ti O O Ti O Ge O Ge Ti O O O", "tags": "011001110001000011001101111100011001001110000010100101100001111000110011111211222221112122211112112122211122112122221122112121221122211222111212111111111111111111111111", "positions_angstrom": [[9.02, 7.674, 6.121], [0.441, 5.945, 16.426], [-0.006, 0.84, 13.872], [6.569, 7.898, 8.731], [5.704, 0.952, 7.773], [3.418, 7.111, 10.677], [9.151, 8.7, 10.517], [2.67, 1.603, 9.874], [7.184, 9.766, 6.183], [5.627, 4.313, 5.555], [6.888, 3.154, 7.44], [1.118, 2.997, 11.56], [9.786, 10.264, 6.081], [10.114, 6.482, 6.459], [3.222, 9.884, 6.401], [6.782, 3.162, 5.812], [5.442, 3.432, 17.942], [6.914, 9.064, 12.58], [4.653, 4.762, 6.821], [9.652, 3.538, 6.096], [5.789, 6.185, 10.506], [0.784, 7.353, 10.631], [3.261, 10.345, 7.953], [5.648, 2.57, 9.825], [4.642, 6.594, 11.564], [2.067, 6.64, 9.954], [1.397, 9.779, 10.018], [0.27, 8.879, 10.793], [9.175, 4.836, 8.718], [6.327, 1.685, 5.321], [5.993, 0.391, 6.249], [7.018, 10.064, 10.171], [1.173, 10.41, 13.324], [0.166, 2.249, 5.954], [3.303, 5.57, 6.396], [8.602, 2.721, 14.34], [5.41, 5.811, 7.787], [2.508, 6.942, 6.813], [3.67, 8.252, 15.461], [5.349, 2.366, 11.398], [7.832, 8.878, 9.467], [2.224, 7.022, 8.406], [3.272, 8.268, 6.321], [9.987, 6.098, 8.051], [8.67, 9.215, 6.612], [1.891, 0.118, 5.78], [8.261, 0.8, 12.237], [4.352, 3.371, 7.657], [5.65, 0.864, 11.892], [10.084, 5.055, 5.649], [0.534, 0.724, 6.483], [9.794, 4.394, 10.145], [1.067, 7.062, 6.102], [2.14, 0.755, 12.341], [6.311, 3.455, 12.084], [8.748, 9.251, 8.233], [8.274, 3.358, 5.24], [9.363, 3.619, 7.679], [5.638, 2.512, 8.246], [3.818, 2.714, 11.81], [6.976, 10.434, 11.759], [4.396, 5.286, 12.541], [0.57, 4.464, 11.144], [4.597, 10.316, 5.681], [0.81, 0.624, 8.113], [6.348, 6.304, 8.987], [2.407, 2.041, 11.427], [5.8, 4.568, 13.121], [2.168, 0.381, 9.003], [7.698, 5.417, 8.982], [2.143, 7.085, 13.308], [1.806, 5.081, 10.259], [7.507, 6.584, 17.126], [0.05, 8.676, 19.929], [7.086, 8.731, 19.973], [1.831, 0.654, 23.13], [1.707, 9.683, 19.28], [9.49, 5.783, 17.189], [3.58, 7.053, 23.561], [3.58, 9.86, 23.502], [7.079, 9.862, 23.51], [7.082, 1.803, 23.56], [3.581, 4.61, 23.507], [9.015, 7.457, 13.263], [6.985, 3.45, 19.96], [3.511, 3.459, 16.467], [8.821, 4.657, 21.554], [0.212, 5.292, 12.496], [8.83, 7.378, 21.746], [8.83, 0.656, 23.132], [5.329, 9.905, 21.548], [1.991, 1.152, 19.159], [0.146, 5.873, 19.652], [5.386, 9.587, 19.363], [7.186, 2.057, 16.487], [1.831, 5.905, 23.134], [3.937, 5.843, 15.538], [5.33, 8.413, 17.689], [8.82, 9.906, 21.548], [0.046, 10.357, 18.14], [7.078, 4.613, 23.515], [5.33, 4.657, 21.553], [5.332, 0.655, 23.134], [7.276, 4.764, 16.079], [5.431, 4.884, 19.375], [3.555, 8.839, 19.878], [3.58, 1.801, 23.56], [0.081, 3.241, 22.034], [-0.032, 1.85, 18.456], [1.854, 4.972, 19.414], [1.828, 4.652, 21.552], [6.843, 7.718, 15.355], [3.582, 8.49, 22.031], [1.831, 2.126, 21.742], [5.331, 7.378, 21.748], [1.828, 9.901, 21.547], [3.72, 7.151, 17.286], [9.045, 4.782, 19.478], [0.078, 9.86, 23.5], [0.082, 7.053, 23.56], [5.438, 5.893, 17.431], [1.565, 3.413, 17.965], [0.081, 8.49, 22.03], [0.051, 3.316, 19.952], [7.081, 3.246, 22.037], [8.845, 9.551, 19.129], [7.082, 7.054, 23.562], [3.581, 3.242, 22.034], [8.717, 1.11, 19.287], [7.007, 1.982, 18.478], [0.082, 1.801, 23.559], [8.829, 5.907, 23.137], [5.333, 2.128, 21.748], [6.952, -0.055, 18.071], [6.632, 9.645, 16.255], [5.332, 5.906, 23.138], [8.831, 2.13, 21.746], [0.08, 4.611, 23.505], [7.933, 10.412, 14.945], [3.526, 2.222, 18.228], [3.619, 6.028, 19.162], [1.831, 7.375, 21.744], [3.569, 3.54, 19.817], [7.08, 8.495, 22.034], [5.069, 4.383, 16.165], [1.698, 6.266, 17.433], [2.047, 9.881, 14.542], [10.381, 2.225, 16.425], [1.528, 2.98, 16.151], [0.276, 6.894, 13.382], [8.771, 3.309, 18.036], [4.988, 1.071, 18.981], [0.502, 9.169, 12.42], [2.632, 9.133, 17.47], [2.522, 1.226, 16.495], [5.396, 3.819, 14.475], [8.388, 3.286, 16.072], [4.897, 7.656, 12.778], [6.86, 5.769, 13.243], [3.694, 7.055, 14.123], [4.851, -0.03, 15.871], [3.111, 10.064, 15.962], [0.856, 4.57, 15.602], [8.76, 1.04, 13.91], [7.267, 7.545, 13.538], [0.251, 6.99, 15.199], [7.331, 5.874, 19.057], [8.265, 8.398, 17.484]]}, "run_times": ["melt and quench of 2 cells with the learned potential PET-MAD, 64 runs (168 atoms): 2,078 to 5,121 s each on 4 vCPUs (AMD EPYC, Intel Xeon).", "r²SCAN relaxation, 128 runs (168 atoms): 101 to 669 s each on 16 vCPUs (AMD EPYC, Intel Xeon).", "HSE06 single point, 4 runs (168 atoms): 376 to 597 s each on 16 vCPUs (AMD EPYC)."]}